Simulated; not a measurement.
{"formula": "HfCoAl3", "space_group": "Pnma", "property": "relaxed structure and formation energy", "method": {"name": "r²SCAN", "program": "dft", "known_error": "On alloys and other crystals with few anions or none in our tests, it missed measured formation enthalpies by 0.05 eV per atom and volumes by 1.5% on average. Its competing phases and elements may have used any of our builds. Put on one zero, their energies agreed within 0.13 meV per atom in nine of ten, but about one magnetic run in fifty ended in another state."}, "notes": ["A learned potential took the relaxation's first steps, and DFT finished it. No distortion of lower symmetry was looked for, except any that an order of spins or orbitals brings, so the crystal may be unstable against one.", "The values with spin–orbit coupling rest on a further run, with no atom moved. All the others leave it out.", "The hull is built from a list of measured and predicted phases of these elements, in the same method. Most of those were relaxed by a learned potential and then loosely by DFT, which in a few left the potential's cell as it was.", "In our tests the cohesive energies of 22 transition metals missed by 0.4 eV per atom on average, and a compound carries its elements' errors in proportion.", "The states at the Fermi level are averaged over about 0.1 eV.", "A label such as Al1 counts that element's sites, in the structure's order.", "The formation energy is relative to hcp Hf, ferromagnetic fcc Co (lower in r²SCAN than its usual form) and fcc Al.", "Our list of phases has no other structure of this formula, so none was compared.", "r²SCAN puts the magnetic metals Cr, Fe and Co too low in energy beside many of their compounds, so one that has been made can seem unstable, most of all where that element is among its competing phases. In our tests, the formation energies of CoSb, Co₂P, Zr₂Co, HfCo₂, FeGe, FeSi and Cr₃Si lay about 0.1 to 0.2 eV per atom above measured ones, but those of Pt's alloys with Cr or Fe (CrPt₃, FePt, FePt₃ and Fe₃Pt) lay about as far below."], "structure": {"cell": {"a": 7.918, "b": 3.87, "c": 10.164}, "sites": [["Hf", "4c", 0.191, 0.25, 0.0122], ["Co", "4c", 0.112, 0.25, 0.3542], ["Al", "4c", 0.0529, 0.25, 0.5818], ["Al", "4c", 0.3514, 0.25, 0.7189], ["Al", "4c", 0.3939, 0.25, 0.296]], "relaxed_in": "r²SCAN", "before_relaxation": {"source": "a calculated one from the Alexandria database", "space_group": "Pnma", "cell": {"a": 7.952, "b": 3.88, "c": 10.281}, "sites": [["Hf", "4c", 0.1878, 0.25, 0.0118], ["Co", "4c", 0.1093, 0.25, 0.3537], ["Al", "4c", 0.0555, 0.25, 0.5814], ["Al", "4c", 0.3534, 0.25, 0.7176], ["Al", "4c", 0.3926, 0.25, 0.2984]]}}, "values": {"formation_energy_eV_per_atom": -0.418, "energy_above_hull_meV_per_atom": 105, "cohesive_energy_eV_per_atom": 4.79, "band_gap_eV": 0.0, "states_at_fermi_level_per_eV_per_atom": 0.55, "unenhanced_sommerfeld_coefficient_mJ_per_K2_per_mol_of_atoms": 1.31, "density_g_per_cm3": 6.79, "volume_Å3_per_atom": 15.57, "magnetic_order": "none", "formation_energy_with_spin_orbit_eV_per_atom": -0.417, "band_gap_with_spin_orbit_eV": 0.0, "states_at_fermi_level_with_spin_orbit_per_eV_per_atom": 0.56, "dimensions_of_bonding": 3, "is_polar": false, "nearest_neighbours_Å": {"Co–Al": 2.3, "Hf–Al": 2.88}, "neighbours": {"Hf": "11 Al at 2.88 to 3.57 Å, 2 Co at 2.96 Å and 2 Hf at 3.60 Å [2 more Co at 3.53 to 3.60 Å]", "Co": "7 Al at 2.30 to 2.42 Å and 2 Hf at 2.96 Å", "Al1": "3 Co (1 at 2.36 and 2 at 2.42 Å), 6 Al at 2.58 to 2.94 Å and 3 Hf (2 at 2.89 and 1 at 3.02 Å) [distorted cuboctahedron]", "Al2": "2 Co at 2.39 Å, 6 Al at 2.58 to 2.85 Å and 4 Hf (2 at 2.88, 1 at 3.24 and 1 at 3.57 Å)", "Al3": "2 Co at 2.30 and 2.31 Å (153° apart), 6 Al (2 at 2.80, 2 at 2.85 and 2 at 2.94 Å) and 4 Hf (2 at 3.00, 1 at 3.06 and 1 at 3.30 Å) [distorted cuboctahedron]"}, "shortest_distances_of_other_pairs_Å": {"Co–Co": 3.87}, "lowest_mixture_of_other_formulas": [{"formula": "HfAl2", "space_group": "P6_3/mmc", "share_of_atoms": 0.6, "formation_energy_eV_per_atom": -0.512, "structure_is_from": "the Materials Project"}, {"formula": "CoAl", "space_group": "Pm-3m", "share_of_atoms": 0.4, "formation_energy_eV_per_atom": -0.537, "structure_is_from": "the Materials Project"}], "energy_above_that_mixture_meV_per_atom": 105}, "notes_on_the_results": {"notes": ["No lower state came from starting with parallel or opposed spins."]}, "run_times": {"relaxation_and_ground_state": ["The learned potential PET-OMat, first guess at the structure, which DFT may not use (20 atoms): 11 s on 4 vCPUs (AMD EPYC).", "r²SCAN single point, 3 runs (20 atoms): from 25 s (120 k-points, light settings) to 31 s (144 k-points, light settings) on 4 vCPUs (Intel Xeon), summing to 87 s.", "r²SCAN single point, 9 runs: from 9 s (20 atoms, 120 k-points, spin-polarised, light settings) to 61 s (40 atoms, 72 k-points, spin-polarised, light settings) on 16 vCPUs, summing to 3.6 min.", "r²SCAN relaxation, 2 runs (20 atoms): 23 s (120 k-points, 6 steps) and 28 s (300 k-points, 4 steps) on 16 vCPUs (Intel Xeon).", "r²SCAN single point with band energies (20 atoms, 144 k-points, bands at 156 k-points): 74 s on 16 vCPUs (Intel Xeon).", "r²SCAN single point with density of states (20 atoms, 72 k-points, 576-point k-mesh for the density of states): 11 s on 16 vCPUs (AMD EPYC).", "r²SCAN+SOC single point with density of states (20 atoms, 72 k-points, 576-point k-mesh for the density of states): 80 s on 16 vCPUs (Intel Xeon).", "Together these used 2.0 vCPU-hours."]}}